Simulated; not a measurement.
{"formula": "C14H12CdN6O6", "space_group": "P2_1/c", "property": "Bader charges", "method": {"name": "r²SCAN+rVV10, with Bader's analysis of the density", "program": "our DFT code", "known_error": "In our tests on over 100 crystals, our DFT code's and VASP's mean charges of an element differed by 0.01 e in the median, and by about 0.3 e at most, in perchlorates, where our DFT code's match a calculation with all the electrons."}, "notes": ["Sites are numbered by element in the order of the structure's list, and are given only where an element's atoms differ by 0.05 e or more.", "A Bader charge is not an oxidation state: in a salt it's usually smaller, and in an alloy it also counts how the atoms share the space.", "Our own script averages the atoms' charges, and gives any maximum of the density on a bond between two like atoms of a non-metal or metalloid to those atoms.", "The remaining notes are on the crystal's structure and ground state.", "In a crystal of molecules, the gap in r²SCAN+rVV10 was typically 35 to 45% narrower than by G₀W₀ in our tests."], "values": {"mean_charges_e": {"Cd": 1.37, "C": 0.57, "O": -1.26, "N": -1.0, "H": 0.35}, "charges_of_unlike_sites_e": {"C1": 1.39, "C2": 0.58, "C3": 0.53, "C4": 0.01, "C5": 0.0, "C6": 0.0, "C7": 1.48, "N1": -1.32, "N2": -0.77, "N3": -0.89, "H1": 0.64, "H2": 0.63, "H3": 0.1, "H4": 0.09, "H5": 0.52, "H6": 0.12}, "mean_basin_volumes_Å3": {"Cd": 15.1, "C": 8.6, "O": 16.2, "N": 14.0, "H": 4.0}}, "structure": {"cell": {"a": 13.205, "b": 5.244, "c": 10.673, "beta": 99.74}, "sites": [["Cd", "2a", 0, 0, 0], ["C", "4e", 0.1972, 0.2441, 0.9445], ["C", "4e", 0.2026, 0.7019, 0.1588], ["C", "4e", 0.235, 0.0443, 0.0363], ["C", "4e", 0.3071, 0.6607, 0.2015], ["C", "4e", 0.3407, 0.0205, 0.0782], ["C", "4e", 0.3771, 0.677, 0.6613], ["C", "4e", 0.4096, 0.2085, 0.0381], ["O", "4e", -0.0142, 0.225, 0.6671], ["O", "4e", 0.0989, 0.231, 0.404], ["O", "4e", 0.4973, 0.7231, 0.4165], ["N", "4e", 0.1672, 0.6126, 0.5784], ["N", "4e", 0.2615, 0.1011, 0.4019], ["N", "4e", 0.3637, 0.1262, 0.4486], ["H", "4e", 0.0493, 0.5608, 0.8546], ["H", "4e", 0.0339, 0.2074, 0.747], ["H", "4e", 0.1452, 0.5825, 0.1913], ["H", "4e", 0.332, 0.5066, 0.2671], ["H", "4e", 0.4091, -0.02, 0.4248], ["H", "4e", 0.4589, 0.6976, 0.6939]], "relaxed_in": "r²SCAN+rVV10", "starting_structure": "a measured one from the Crystallography Open Database"}, "ground_state": {"method": "r²SCAN+rVV10", "program": "our DFT code", "energy_above_hull_meV_per_atom": 206, "magnetic_order": "none"}, "run_times": {"this_property": ["Our DFT code, r²SCAN+rVV10 single point with Bader charges (78 atoms, 60 k-points): 42 s on 16 vCPUs (AMD EPYC)."]}}